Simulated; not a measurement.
{"formula": "Zr6RhAu5", "space_group": "C2/m", "property": "electric field gradients and quadrupole couplings", "method": {"name": "r²SCAN", "program": "dft", "known_error": "These runs use the DFT code's usual PAW data, as the ground state did."}, "notes": ["The gradients are for atoms at rest. Vzz is the tensor's principal value of largest size. A coupling is the size of eQVzz/h, for the isotope's tabulated quadrupole moment Q (Stone, IAEA, INDC(NDS)-0833, 2021). A site's number counts its element's sites in the structure's order.", "Spin–orbit coupling is left out, which can move the gradients at and beside Au. In our tests it moved some heavy elements' by next to nothing, and Bi's in Bi₂Se₃ by over half.", "The gradients are those of the magnetic state, whose order, uneven filling of the orbitals or slight distortion can give a site a gradient or an asymmetry that the structure's symmetry forbids. Where it makes a site's atoms differ, the largest is given. An NQR line leaves out the hyperfine field of that order, which would split it."], "caution": "Some of these results are doubtful; see the notes after them.", "structure": {"cell": {"a": 14.618, "b": 6.508, "c": 5.049, "beta": 104.53}, "sites": [["Zr", "4g", 0, 0.2452, 0], ["Zr", "8j", 0.1608, 0.2441, 0.7179], ["Rh", "2c", 0, 0, 0.5], ["Au", "2d", 0, 0.5, 0.5], ["Au", "4i", 0.1703, 0, 0.2489], ["Au", "4i", 0.3306, 0, 0.7504]], "relaxed_in": "r²SCAN", "starting_structure": "a calculated one from the Alexandria database"}, "values": {"sites": {"Zr1": {"Vzz_1e21_V_per_m2": 3.28, "asymmetry": 0.91, "isotope": "91Zr", "quadrupole_coupling_size_MHz": 14.0, "highest_NQR_line_MHz": 3.75}, "Zr2": {"Vzz_1e21_V_per_m2": -1.19, "asymmetry": 0.62, "isotope": "91Zr", "quadrupole_coupling_size_MHz": 5.07, "highest_NQR_line_MHz": 1.43}, "Rh": {"Vzz_1e21_V_per_m2": -7.37, "asymmetry": 0.46}, "Au1": {"Vzz_1e21_V_per_m2": -15.5, "asymmetry": 0.67, "Vzz_axis": "at 55° to its shortest bond (to Zr)", "isotope": "197Au", "quadrupole_coupling_size_MHz": 205, "highest_NQR_line_MHz": 110}, "Au2": {"Vzz_1e21_V_per_m2": 12.5, "asymmetry": 0.36, "Vzz_axis": "along b", "isotope": "197Au", "quadrupole_coupling_size_MHz": 165, "highest_NQR_line_MHz": 84.4}, "Au3": {"Vzz_1e21_V_per_m2": -11.6, "asymmetry": 0.41, "Vzz_axis": "towards a neighbouring Au", "isotope": "197Au", "quadrupole_coupling_size_MHz": 153, "highest_NQR_line_MHz": 78.5}}}, "ground_state": {"method": "r²SCAN", "program": "dft", "energy_above_hull_meV_per_atom": 77, "magnetic_order": "antiferromagnetic"}, "notes_on_the_results": {"notes": ["By Löwdin's projections in the DFT code, Au1's d orbitals hold 9.50 electrons, and dxy + dx²−y² − (dxz + dyz)/2 − dz² is +0.02, with z along the axis of Vzz; Au2's d orbitals hold 9.52 electrons, and dxy + dx²−y² − (dxz + dyz)/2 − dz² is −0.03, with z along the axis of Vzz; Au3's d orbitals hold 9.54 electrons, and dxy + dx²−y² − (dxz + dyz)/2 − dz² is +0.02, with z along the axis of Vzz. These counts move charge from anions to cations, so they compare only between sites with like neighbours, and to about 0.03 electron. A positive imbalance makes Vzz more positive, but uneven p orbitals, which aren't counted, often outweigh it.", "The gradient at Au1, Au2 and Au3 is less sure than the known error says. Those of linear gold(I) were 11 to 38% too small, and those of square-planar gold(III) up to 1.9 mm/s off, most of all where the measured one is near zero.", "At Zr1, Zr2 and Rh, a coarser mesh of k-points may change the gradient by up to a quarter, or by 0.04 × 10²¹ V/m² where it is small.", "Where the asymmetry is near 1, Vzz's sign and axis say little.", "The remaining notes are on the crystal's structure and ground state.", "The crystal's relaxation began in space group Immm with 12 atoms in the primitive cell, and didn't keep that symmetry.", "DFT often gives a metal weak moments that the real one lacks, so this one's may not be real."]}, "run_times": {"this_property": ["r²SCAN single point with electric field gradients (24 atoms, 480 k-points, spin-polarised): 11 min on 16 vCPUs (Intel Xeon).", "r²SCAN single point with electric field gradients on a coarser k-mesh as a check (24 atoms, 200 k-points, spin-polarised): 2.9 min on 16 vCPUs (Intel Xeon).", "r²SCAN single point (24 atoms, 200 k-points, spin-polarised): 5.3 min on 16 vCPUs (Intel Xeon).", "Together these used 5.0 vCPU-hours."]}}